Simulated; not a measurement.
{"formula": "Sr4Bi2O", "space_group": "P2_1/m", "property": "Bader charges", "method": {"name": "r²SCAN+rVV10, with Bader's analysis of the density", "program": "our DFT code", "known_error": "In our tests on over 100 crystals, our DFT code's and VASP's mean charges of an element differed by 0.01 e in the median, and by about 0.3 e at most, in perchlorates, where our DFT code's match a calculation with all the electrons."}, "notes": ["Sites are numbered by element in the order of the structure's list, and are given only where an element's atoms differ by 0.05 e or more.", "A Bader charge is not an oxidation state: in a salt it's usually smaller, and in an alloy it also counts how the atoms share the space.", "Our own script averages the atoms' charges, and gives any maximum of the density on a bond between two like atoms of a non-metal or metalloid to those atoms.", "The values leave out spin–orbit coupling.", "The remaining notes are on the crystal's structure and ground state.", "The ground state's two gaps alone don't show whether spin–orbit coupling has inverted the bands.", "Without spin–orbit coupling, the gap in r²SCAN+rVV10 of a compound of Pb, Bi or Po can be far wider than the real one, as it is in PbTe and Bi₂Te₃.", "With spin–orbit coupling a gap in r²SCAN+rVV10 is usually too narrow, unless the bands are inverted, so it needn't be nearer the real one than the gap without."], "caution": "The crystal's structure or ground state is in some doubt; see the notes after the results.", "values": {"mean_charges_e": {"Sr": 1.39, "Bi": -2.03, "O": -1.5}, "charges_of_unlike_sites_e": {"Sr1": 1.41, "Sr2": 1.42, "Sr3": 1.37, "Bi1": -2.0, "Bi2": -2.06}, "mean_basin_volumes_Å3": {"Sr": 22.8, "Bi": 64.1, "O": 17.7}}, "structure": {"cell": {"a": 7, "b": 7.338, "c": 9.875, "beta": 110.8}, "sites": [["Sr", "2e", 0.0744, 0.25, 0.3461], ["Sr", "2e", 0.1292, 0.25, 0.953], ["Sr", "4f", 0.4925, 0.5085, 0.7327], ["Bi", "2e", 0.6936, 0.25, 0.0342], ["Bi", "2e", 0.8046, 0.25, 0.5829], ["O", "2e", 0.2852, 0.25, 0.2097]], "relaxed_in": "r²SCAN+rVV10", "starting_structure": "a calculated one from the Alexandria database"}, "ground_state": {"method": "r²SCAN+rVV10", "program": "our DFT code", "energy_above_hull_meV_per_atom": 85, "magnetic_order": "none"}, "notes_on_the_results": {"notes": ["The remaining notes are on the crystal's structure and ground state.", "The crystal lies 85 meV per atom above another structure of this formula, one from the Materials Project in space group I4mm."]}, "run_times": {"this_property": ["Our DFT code, r²SCAN+rVV10 single point with Bader charges (14 atoms, 90 k-points): 17 s on 16 vCPUs (AMD EPYC)."]}}